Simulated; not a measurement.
{"formula": "SiBr3", "space_group": "C2/m", "property": "band gap under pressure", "method": {"name": "r²SCAN+rVV10, from cells of slightly less and more volume with the shape and atoms relaxed, at 0 K", "program": "dft", "known_error": "In our tests of r²SCAN on nine mostly stiff crystals without moments, the gap's dE/d ln V was on average 1.0 eV from the measured one and its dE/dP 7 meV per GPa, though a soft crystal's error per GPa can be many times that."}, "notes": ["Its molecules, chains or layers are only weakly bound to one another, so the modulus, and any slope per GPa, is rough.", "The remaining notes are on the crystal's structure and ground state.", "In a crystal of molecules, the gap in r²SCAN+rVV10 was typically 35 to 45% narrower than by G₀W₀ in our tests."], "caution": "Some of these results are doubtful; see the notes after them.", "structure": {"cell": {"a": 6.578, "b": 11.38, "c": 7.425, "beta": 107.92}, "sites": [["Si", "4i", 0.0494, 0, 0.1644], ["Br", "4i", 0.2435, 0, 0.7506], ["Br", "8j", 0.24, 0.1593, 0.2691]], "relaxed_in": "r²SCAN+rVV10", "starting_structure": "a measured one from the Crystallography Open Database"}, "values": {"gap_slope_with_pressure_meV_per_GPa": -151, "gap_slope_with_log_volume_eV": 1.33, "least_direct_gap_slope_with_log_volume_eV": -0.41, "hydrostatic_bulk_modulus_GPa": 8.8}, "ground_state": {"method": "r²SCAN+rVV10", "program": "dft", "energy_above_hull_meV_per_atom": 5, "band_gap_eV": 4.46, "magnetic_order": "none"}, "notes_on_the_results": {"notes": ["With 2% less and more volume (steps of 0.02 in ln V), and the shape and atoms relaxed, the pressure changes by +0.19 and −0.16 GPa, which is a bulk modulus of 8.8 GPa. Each 1% of volume changes a by 0.34%, b by 0.33% and c by 0.33%, and the angles too.", "The r²SCAN+rVV10 gap changes by −26 meV when squeezed and by +27 meV when stretched, so dE/d ln V is 1.33 eV and dE/dP is −151.0 meV per GPa.", "The least direct gap changes by +11 meV when squeezed and by −6 meV when stretched, so its dE/d ln V is −0.41 eV and its dE/dP is 46.3 meV per GPa. The two sides differ, so that slope is rough.", "A slope of under 1 eV in the volume is within the method's error, so even its sign is unsure."]}, "run_times": {"this_property": ["r²SCAN+rVV10 relaxation in a fixed cell, 9 runs (8 atoms, 180 k-points): from 4 s (1 step) to 38 s (5 steps) on 16 vCPUs, summing to 1.8 min.", "r²SCAN+rVV10 single point with band energies, 3 runs (8 atoms, bands at 60 k-points): from 9 s to 10 s (both of those: 36 k-points) on 4 vCPUs (Intel Xeon), summing to 28 s.", "Together these used 30 vCPU-minutes."]}}